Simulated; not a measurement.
{"formula": "Lu2GeO5", "space_group": "C2/c", "property": "dielectric response", "method": {"name": "r²SCAN perturbation theory, at 0 K", "program": "dft", "known_error": "In our tests against measurements, in r²SCAN, electronic permittivities of main-group and closed-shell compounds were typically 4% too high (65 crystals), and static ones under 20 were 4% off (85, mostly measured at room temperature)."}, "notes": ["The indices and the reflectance, at normal incidence, hold well below the gap and above the vibrations, and the polarisability is by Clausius and Mossotti's relation. A single permittivity is a mean over directions, and the single index and the reflectance follow from the mean electronic permittivity. The principal indices are listed lowest first, and the birefringence is their spread.", "Tensors have x along a and y in the plane of a and b, and a Born tensor is that of the atom at its site's listed position, with a row for each direction of the field. An element's sites are numbered in the structure's order.", "The listed frequencies are harmonic, at Γ and transverse, with each degenerate set given once. Stability away from Γ wasn't calculated.", "The remaining notes are on the crystal's structure and ground state.", "The gap in r²SCAN is typically 20 to 30% too narrow, by our tests."], "caution": "The crystal's structure or ground state is in some doubt; see the notes after the results.", "values": {"static_permittivity": 11.7, "electronic_permittivity": 3.53, "ionic_permittivity": 8.14, "refractive_index": 1.88, "principal_refractive_indices": [1.866, 1.878, 1.893], "birefringence": 0.027, "reflectance_below_the_gap": 0.093, "electronic_polarisability_Å3_per_formula_unit": 11.8, "static_permittivity_tensor": [[9.75, 0, 0.85], [0, 11.6, 0], [0.85, 0, 13.7]], "electronic_permittivity_tensor": [[3.57, 0, 0.02], [0, 3.48, 0], [0.02, 0, 3.54]], "born_charges_e": [{"site": "Lu1", "mean": 3.67, "tensor": [[3.46, -0.18, -0.1], [-0.13, 3.71, -0.11], [-0.21, -0.01, 3.86]]}, {"site": "Lu2", "mean": 3.72, "tensor": [[3.86, 0.5, -0.04], [0.46, 3.63, 0.19], [0.2, 0.11, 3.66]]}, {"site": "Ge", "mean": 3.3, "tensor": [[3.49, 0.14, 0.23], [0.08, 3.23, 0.07], [0.13, 0.01, 3.19]]}, {"site": "O1", "mean": -2.38, "tensor": [[-2.86, 0.24, 0.4], [0.28, -2.01, -0.04], [0.44, 0.07, -2.28]]}, {"site": "O2", "mean": -2.03, "tensor": [[-1.48, -0.35, -0.39], [-0.27, -2.32, 0.33], [-0.44, 0.22, -2.3]]}, {"site": "O3", "mean": -2.14, "tensor": [[-2.06, -0.34, 0.21], [-0.45, -2.52, 0.15], [0.25, 0.16, -1.83]]}, {"site": "O4", "mean": -2.08, "tensor": [[-2.93, 0.24, 0.01], [0.31, -1.36, 0.21], [-0.04, 0.16, -1.96]]}, {"site": "O5", "mean": -2.06, "tensor": [[-1.48, -0.22, -0.33], [-0.25, -2.36, 0.18], [-0.32, 0.29, -2.35]]}], "infrared_active_frequencies_cm-1": [56, 74, 80, 89, 104, 108, 137, 139, 146, 157, 168, 169, 188, 190, 195, 213, 229, 255, 268, 270, 281, 282, 306, 319, 335, 356, 375, 389, 406, 409, 433, 455, 462, 496, 511, 549, 591, 723, 738, 741, 756, 787, 797, 810, 812], "permittivity_that_each_adds": [0.09, 0.35, 0.07, 0.0, 0.11, 0.0, 0.48, 0.2, 0.07, 0.15, 0.66, 0.17, 1.02, 0.52, 0.16, 0.33, 0.05, 0.0, 0.01, 0.09, 0.08, 0.35, 0.0, 0.2, 0.61, 0.53, 0.17, 0.35, 0.33, 0.0, 0.05, 0.0, 0.03, 0.01, 0.08, 0.35, 0.07, 0.07, 0.01, 0.08, 0.11, 0.0, 0.05, 0.07, 0.0], "other_optical_frequencies_cm-1": [71, 74, 82, 88, 101, 102, 121, 125, 126, 131, 137, 144, 159, 177, 180, 193, 193, 199, 204, 230, 266, 268, 280, 290, 322, 325, 344, 360, 368, 380, 392, 398, 414, 427, 458, 462, 468, 492, 576, 613, 742, 749, 788, 809, 818, 823, 832, 838], "highest_polar_longitudinal_frequency_cm-1": 863}, "structure": {"cell": {"a": 14.686, "b": 6.734, "c": 10.281, "beta": 121.82}, "sites": [["Lu", "8f", 0.0361, 0.2416, 0.4676], ["Lu", "8f", 0.137, 0.1271, 0.8389], ["Ge", "8f", 0.1857, 0.4035, 0.3081], ["O", "8f", 0.0166, 0.0987, 0.8973], ["O", "8f", 0.0834, 0.4889, 0.1299], ["O", "8f", 0.118, 0.2001, 0.3286], ["O", "8f", 0.1946, 0.1577, 0.6775], ["O", "8f", 0.2054, 0.4227, 0.9459]], "relaxed_in": "r²SCAN", "starting_structure": "a calculated one from the Materials Project"}, "ground_state": {"method": "r²SCAN", "program": "dft", "energy_above_hull_meV_per_atom": 19, "magnetic_order": "none"}, "notes_on_the_results": {"notes": ["Of the 8.14 that the ions add to the mean permittivity, 1.02 comes from the vibration at 188 cm⁻¹ (kinetic energy 61% O, 20% Lu and 18% Ge) and 0.66 from that at 168 cm⁻¹ (45% O, 36% Ge and 20% Lu). The lowest vibration that adds 0.1 or more is at 74 cm⁻¹ (87% Lu and 11% O), and adds 0.35. The polar vibrations' mean frequency, weighted by what each adds and taken over inverse squares, is 182 cm⁻¹. That leaves out those under 74 cm⁻¹, which together add only 0.09.", "The lowest optical vibration's kinetic energy is 74% Lu and 17% O, and the highest one's 89% O and 11% Ge.", "The structure's symmetry forbids piezoelectricity.", "The remaining notes are on the crystal's structure and ground state.", "Another structure of this formula, one from the Materials Project in space group P2_1/c, lies 6 meV per atom below the crystal."]}, "run_times": {"this_property": ["r²SCAN DFPT Γ-point phonons, permittivity and Born charges with their ground state (32 atoms, 30 k-points, further k-points of its own for the field's response): 8 s on one H100 GPU."]}}